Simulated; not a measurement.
{"formula": "Ca2Fe2P2N", "space_group": "C2/m", "property": "band gap and magnetic moments under pressure", "method": {"name": "r²SCAN, from cells of slightly less and more volume with the shape and atoms relaxed, at 0 K", "program": "dft", "known_error": "In our tests of r²SCAN on nine mostly stiff crystals without moments, the gap's dE/d ln V was on average 1.0 eV from the measured one and its dE/dP 7 meV per GPa, though a soft crystal's error per GPa can be many times that, and those tests say nothing of a magnet's slopes."}, "notes": ["The remaining notes are on the crystal's structure and ground state.", "r²SCAN's large moments can open a gap in a chalcogenide or pnictide of Fe, Co or Ni that is really a metal, as FeSe is, though a real gap may also be over twice as wide.", "r²SCAN can choose the wrong magnetic order, or give one to a crystal that really has none."], "caution": "The crystal's structure or ground state is in some doubt; see the notes after the results.", "values": {"gap_slope_with_pressure_meV_per_GPa": -36.3, "gap_slope_with_log_volume_eV": 2.73, "least_direct_gap_slope_with_log_volume_eV": 2.69, "log_moment_slope_with_log_volume": 0.77, "hydrostatic_bulk_modulus_GPa": 75.2}, "structure": {"cell": {"a": 10.926, "b": 3.725, "c": 6.708, "beta": 122.44}, "sites": [["Ca", "4i", 0.4452, 0, 0.7038], ["Fe", "4i", 0.1877, 0, 0.0712], ["P", "4i", 0.1837, 0, 0.7199], ["N", "2a", 0, 0, 0]], "relaxed_in": "r²SCAN", "starting_structure": "a calculated one from the Alexandria database"}, "ground_state": {"method": "r²SCAN", "program": "dft", "energy_above_hull_meV_per_atom": 0, "band_gap_eV": 0.29, "magnetic_order": "antiferromagnetic"}, "notes_on_the_results": {"notes": ["With 1% less and more volume (steps of 0.01 in ln V), and the shape and atoms relaxed, in the same magnetic order, the pressure changes by +0.77 and −0.74 GPa, which is a bulk modulus of 75.2 GPa. Each 1% of volume changes a by 0.30%, b by 0.25% and c by 0.37%, and the angles too.", "The r²SCAN gap changes by −27 meV when squeezed and by +27 meV when stretched, so dE/d ln V is 2.73 eV and dE/dP is −36.3 meV per GPa.", "The least direct gap changes by −27 meV when squeezed and by +27 meV when stretched, so its dE/d ln V is 2.69 eV and its dE/dP is −35.8 meV per GPa.", "The integral of the spin density's size, which is 0.92 μB per atom, changes by −0.80% when squeezed and by +0.75% when stretched, so d ln m/d ln V is 0.77.", "The remaining notes are on the crystal's structure and ground state.", "In its magnetic order, a distortion shifts atoms by up to 0.04 Å, which is averaged out in the structure that is given."]}, "run_times": {"this_property": ["r²SCAN relaxation in a fixed cell, 7 runs (28 atoms, 90 k-points, spin-polarised): from 25 s (2 steps) to 68 s (6 steps) on 16 vCPUs (AMD EPYC), summing to 5.9 min.", "r²SCAN single point with band energies, 3 runs (28 atoms, 90 k-points, spin-polarised): from 53 s to 76 s (both of those: bands at 101 k-points) on 16 vCPUs (AMD EPYC), summing to 3.3 min.", "Together these used 2.4 vCPU-hours."]}}